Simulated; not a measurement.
{"formula": "Ca3Ir2Zn9", "space_group": "Immm", "property": "orbital make-up of the electronic states", "method": {"name": "r²SCAN, with Löwdin's projections of the states", "program": "our DFT code", "known_error": "In our tests on 61 crystals, our DFT code and VASP agreed within 0.05 eV on a centre and 1 point on a share nine times in ten, but another choice of orbitals often changes a share by 10 to 60% of itself, and typically moves a centre by 0.1 eV, or by 0.3 for an early metal's d and 0.7 for a metal's p."}, "notes": ["Our DFT code projects the states on free atoms' orbitals, made orthogonal by Löwdin's method, and our own script averages over energy, so counts and shares are approximate.", "A shell's centre is the mean energy of the middle 80% of its filled states, over all its element's atoms, and its marks are the means around their 10% and 90% points. Its count includes its share of the bonds, so a formally empty shell has one too.", "In our tests against measurement (in arXiv:1505.05245 and arXiv:2007.11150), r²SCAN put the d states of Zn and Cd 1.6 to 3.2 eV too high.", "Energies are from the Fermi level, and states are counted down to −12 eV, or −17 for Zn 3d. A shell may have gaps between its marks, so its centre is a mean and needn't be a level. Weight in a distant band can pull a mark far out, and the centre too.", "Densities of states are of both spins, and are converged to about 5%, except beside narrow peaks and in dips. Those at the Fermi level are averaged over about 0.1 eV, so beside a steep edge they take in its tail.", "The empty d shell of Ca is projected on for the shares, and not for the counts.", "The d shell of Ca is wide enough to take in part of the neighbours' states, so its weight at the Fermi level can be too high.", "These states are calculated without spin–orbit coupling, which would split Ir 5d."], "caution": "Some of these results are doubtful; see the notes after them.", "structure": {"cell": {"a": 4.245, "b": 9.112, "c": 12.85}, "sites": [["Ca", "2a", 0, 0, 0], ["Ca", "4i", 0, 0, 0.3045], ["Ir", "4h", 0, 0.1841, 0.5], ["Zn", "2d", 0.5, 0, 0.5], ["Zn", "8l", 0, 0.2791, 0.1195], ["Zn", "8l", 0, 0.3554, 0.3385]], "relaxed_in": "r²SCAN", "starting_structure": "a calculated one from the Open Quantum Materials Database"}, "values": {"filled_shells": {"Ir 5d": {"electrons_per_atom": 8.6, "centre_eV": -2.39, "lower_mark_eV": -4.7, "upper_mark_eV": -1.1}, "Zn 3d": {"electrons_per_atom": 10.0, "centre_eV": -7.44, "lower_mark_eV": -7.9, "upper_mark_eV": -6.9}}, "states_at_the_fermi_level_per_eV_per_atom": 0.43, "mean_states_per_eV_per_atom_in_ranges_from_the_fermi_level": {"−1.5 to 0 eV": 0.44, "−0.3 to 0 eV": 0.47, "0 to 0.3 eV": 0.37, "0 to 1.5 eV": 0.41}, "shares_at_the_fermi_level_percent": {"Ca 3d": 24, "Ir 5d": 19, "Zn 3d": 1, "the rest": 56}, "states_at_the_fermi_level_per_eV_per_atom_of_its_element": {"Ca 3d": 0.48, "Ir 5d": 0.57, "Zn 3d": 0.009}}, "ground_state": {"method": "r²SCAN", "program": "our DFT code", "energy_above_hull_meV_per_atom": 35, "magnetic_order": "none"}, "notes_on_the_results": {"notes": ["Within 1.5 eV of the Fermi level the density of states, per eV and atom and averaged over about 0.1 eV, is highest (0.82) at the lower end of that range. Within 1.5 eV of the Fermi level it is lowest (0.36) at −0.70 eV.", "The rest of the states lies in shells that aren't named, such as most elements' outer s, or in no orbital, as between the atoms. At the Fermi level it is so large that the named shells are a poor description. Most metals' empty p shells aren't projected on, so their neighbours' counts and shares take in part of that weight."]}, "run_times": {"this_property": ["Our DFT code, r²SCAN single point with density of states, 2 runs (14 atoms, 9×9×9 k-mesh, 17×17×17 k-mesh for the density of states): 1.9 to 2.0 min each on 16 vCPUs (AMD EPYC).", "Of these, the runs added for the analysis of the shells (methods run: r²SCAN) used 31 vCPU-minutes.", "Of these, the runs added for the analysis of the Fermi level (methods run: r²SCAN) used 32 vCPU-minutes.", "A calculation may also rest on runs that weren't added for it."]}}